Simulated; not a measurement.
{"material": "amorphous Ca₀.₆Al₀.₄O₁.₂ on monolayer MoTe₂", "family": "amorphous insulators on monolayer channels", "design": {"channel": "MoTe2", "host": "Ca", "guest": "Al", "share": 0.4, "nitrogen": 0}, "what": "one periodic stack of amorphous Ca₀.₆Al₀.₄O₁.₂ and monolayer MoTe₂, with two interfaces", "formula": "Al30Ca45Mo12H8O94Te24", "method": "A stack is periodic, with one perfect trigonal prismatic sheet of 12 formula units between the two faces of a film of the insulator. The film was melted and quenched alone by the learned potential PET-MAD, with every mass set to 25 u, and four hydrogens on each face, which extra anions balance (two H₂O in an oxide). Restraints kept it within 21 Å, the anions apart, and each hydrogen on an anion near its face. That potential, with D3's dispersion, laid the sheet on the film and set the stack's height. Then r²SCAN+rVV10 relaxed its atoms for up to about eight steps at Γ, and r²SCAN at one other k-point lined up the sheet and the film's middle by the potentials at their atoms. The insulator's edges are medians over 6 cells of the glass alone, which PET-MAD quenched and r²SCAN relaxed. They are from PBE0 with 1/ε∞ of exact exchange, in one snapshot of PET-MAD's zero-point and 300 K vibrations. The sheet is cut from the 2H crystal, as r²SCAN+rVV10 relaxes that. Its edges are the free sheet's in HSE06, each moved as spin–orbit coupling moves r²SCAN's. The code is our DFT code, but for the crystal, the spin–orbit shifts and the glass's ε∞, which are VASP's.", "check_against_measurements": {"summary": "This method failed its check, against 20 barriers for holes by photoemission on MoS₂ and WS₂ of one or more layers. A change of insulator was 1.31 eV off (root mean square), where 0.5 was allowed and predicting no change gives 1.28. The values were 1.0 eV off, and the worst, one each of TiO₂ and ZnO, 2.5 eV. Three changes of channel on silica were 0.95 eV off, against 0.57. Six conduction edges by internal photoemission were from 0.4 eV too low to 1.4 eV too high. These figures are from before hydrogen was tethered to the anions in the melt. The channel's gap, which the barrier for electrons subtracts, is unchecked, as are the density, the permittivity and the bonds.", "properties": {}}, "caveats": ["The barriers rest on the dipoles of the film's faces, which the potential and the assumed amount of hydrogen set, and the standard errors leave that out. The potential feels no long-range field, and nothing keeps a film unpolarised. So a stack's barriers are for the film's middle, between faces whose own can differ by 2 eV. An insulator that is grown on a sheet may meet it quite differently, and its screening of the sheet's gap isn't included.", "A stack has a gap if r²SCAN gives it over 0.3 eV at its one k-point. The others are averaged in, and the mean is unsound if they are the majority.", "By our own rule, a cell is partly crystallised if its cations' strongest Bragg peak is over half a perfect crystal's. Glassy ones have 0.15 to 0.4 of it, and some lie between.", "The hybrid's gaps of these glasses can miss those of real films by about 2 eV either way. Silica's is 9.9 eV against a measured 8.9 (Afanas'ev and Stesmans, 2000).", "The quick quench leaves defects in some films, such as molecules of water, or silicon with under four anions."], "this_stack": {"electron_barrier_ev": 2.632, "hole_barrier_ev": 1.989, "r2scan_gap_at_one_k_point_ev": 1.401}, "mean_of_all_stacks": {"electron_barrier_ev": 2.699, "hole_barrier_ev": 1.922, "percent_with_a_gap": 100.0}, "partly_crystallised": false, "strongest_bragg_peak_of_the_cations": 0.195, "closest_pair_across_without_hydrogen": {"atoms": "Te–O", "angstrom": 2.94}, "hydrogens_on_no_anion": 0, "oxygens_with_two_or_more_hydrogens": 0, "quench_ps": 14.4, "structure_from_learned_potential": {"lattice_angstrom": [[12.271, 0.0, 0.0], [-6.135, 10.627, 0.0], [0.0, 0.0, 27.068]], "sites_fractional": [["Mo", 0.1888, 0.6705, 0.0597], ["Te", 0.8569, 0.3376, 0.9948], ["Te", 0.8585, 0.3397, 0.128], ["Mo", 0.3563, 0.0057, 0.0607], ["Te", 0.0228, 0.6711, 0.9931], ["Te", 0.0242, 0.6731, 0.1268], ["Mo", 0.188, 0.1696, 0.0605], ["Te", 0.8548, 0.8377, 0.9948], ["Te", 0.8604, 0.84, 0.1277], ["Mo", 0.3555, 0.5052, 0.0623], ["Te", 0.0222, 0.1707, 0.9945], ["Te", 0.0241, 0.1724, 0.1274], ["Mo", 0.5233, 0.8374, 0.0605], ["Te", 0.192, 0.5047, 0.994], ["Te", 0.1884, 0.5067, 0.1278], ["Mo", 0.5255, 0.3413, 0.0636], ["Te", 0.1913, 0.0052, 0.9935], ["Te", 0.1875, 0.004, 0.1261], ["Mo", 0.6931, 0.6713, 0.0627], ["Te", 0.3583, 0.339, 0.9968], ["Te", 0.3528, 0.3362, 0.1281], ["Mo", 0.8564, 0.0053, 0.0611], ["Te", 0.5261, 0.6695, 0.9968], ["Te", 0.5246, 0.6722, 0.1274], ["Mo", 0.6912, 0.1741, 0.062], ["Te", 0.3573, 0.8382, 0.994], ["Te", 0.3554, 0.8362, 0.1248], ["Mo", 0.858, 0.5049, 0.0609], ["Te", 0.5251, 0.1771, 0.9974], ["Te", 0.5224, 0.1706, 0.1287], ["Mo", 0.0236, 0.8388, 0.0597], ["Te", 0.6899, 0.5046, 0.996], ["Te", 0.696, 0.5064, 0.1288], ["Mo", 0.0243, 0.3389, 0.0611], ["Te", 0.6891, 0.0058, 0.9951], ["Te", 0.6876, 0.0047, 0.1267], ["O", 0.2044, 0.647, 0.8496], ["O", 0.4703, 0.1322, 0.5113], ["Al", 0.897, 0.2396, 0.7086], ["O", 0.571, 0.1155, 0.6072], ["Ca", 0.5535, 0.864, 0.3158], ["O", 0.7544, 0.0728, 0.8631], ["O", 0.4381, 0.6423, 0.7042], ["O", 0.5431, 0.5365, 0.864], ["Ca", 0.8231, 0.9598, 0.3991], ["Al", 0.8055, 0.8058, 0.8066], ["Al", 0.2919, 0.7931, 0.6453], ["Ca", 0.3132, 0.3092, 0.2702], ["Ca", 0.3206, 0.0501, 0.6929], ["O", 0.1333, 0.7382, 0.2881], ["Ca", 0.1518, 0.8153, 0.4708], ["O", 0.7698, 0.8102, 0.7414], ["O", 0.1638, 0.9853, 0.5234], ["O", 0.7714, 0.6443, 0.8131], ["O", 0.9347, 0.8603, 0.3657], ["O", 0.8849, 0.2344, 0.5052], ["O", 0.3218, 0.4921, 0.2931], ["Ca", 0.6767, 0.184, 0.5297], ["O", 0.6431, 0.7373, 0.3082], ["Ca", 0.0114, 0.2508, 0.3348], ["Ca", 0.2345, 0.583, 0.4953], ["O", 0.8153, 0.3369, 0.5901], ["O", 0.9112, 0.5089, 0.2497], ["O", 0.5996, 0.9755, 0.52], ["Al", 0.6095, 0.5222, 0.8087], ["O", 0.9021, 0.1997, 0.4056], ["O", 0.0071, 0.0502, 0.4516], ["O", 0.5861, 0.8925, 0.4029], ["O", 0.6777, 0.811, 0.8421], ["O", 0.3483, 0.8819, 0.6983], ["O", 0.4515, 0.6253, 0.4231], ["Al", 0.3101, 0.4197, 0.5515], ["O", 0.8204, 0.0629, 0.597], ["O", 0.3844, 0.3356, 0.5334], ["Al", 0.9681, 0.6614, 0.2713], ["Ca", 0.2072, 0.4916, 0.674], ["Ca", 0.1199, 0.0422, 0.3761], ["O", 0.6313, 0.6195, 0.6569], ["O", 0.4146, 0.7565, 0.2484], ["Ca", 0.4847, 0.2596, 0.579], ["O", 0.3509, 0.3461, 0.7002], ["Al", 0.8874, 0.3968, 0.2951], ["O", 0.2134, 0.859, 0.6081], ["O", 0.9156, 0.5059, 0.8104], ["O", 0.6811, 0.8064, 0.5738], ["O", 0.1841, 0.2352, 0.3372], ["O", 0.3548, 0.7444, 0.3526], ["O", 0.2927, 0.954, 0.2266], ["Al", 0.3626, 0.7187, 0.8522], ["O", 0.0558, 0.6845, 0.396], ["Ca", 0.9603, 0.1424, 0.8153], ["Al", 0.4165, 0.9944, 0.8407], ["Ca", 0.1136, 0.9958, 0.6037], ["O", 0.8241, 0.557, 0.7186], ["O", 0.6347, 0.053, 0.2769], ["Ca", 0.7634, 0.6603, 0.5934], ["Ca", 0.0978, 0.2688, 0.4584], ["Ca", 0.306, 0.1507, 0.4835], ["O", 0.338, 0.1666, 0.7646], ["Ca", 0.635, 0.6554, 0.3826], ["Ca", 0.8517, 0.8544, 0.2869], ["O", 0.6774, 0.9752, 0.7693], ["Ca", 0.5594, 0.7723, 0.5002], ["O", 0.1545, 0.6382, 0.6417], ["O", 0.3115, 0.4255, 0.6162], ["O", 0.9385, 0.9475, 0.819], ["O", 0.896, 0.0845, 0.7079], ["Ca", 0.9129, 0.4835, 0.6607], ["Al", 0.5375, 0.673, 0.8591], ["O", 0.4096, 0.7986, 0.6067], ["O", 0.2549, 0.0002, 0.4221], ["O", 0.3172, 0.1656, 0.6271], ["O", 0.9151, 0.4428, 0.4406], ["Ca", 0.9326, 0.7774, 0.6978], ["O", 0.6299, 0.3551, 0.6395], ["O", 0.8971, 0.8598, 0.633], ["Ca", 0.402, 0.9542, 0.5553], ["Al", 0.8008, 0.695, 0.4721], ["O", 0.2966, 0.3008, 0.4335], ["O", 0.3973, 0.2361, 0.8652], ["Al", 0.6907, 0.2539, 0.6355], ["Ca", 0.7455, 0.2983, 0.7831], ["O", 0.9978, 0.811, 0.2448], ["O", 0.0228, 0.4637, 0.3357], ["O", 0.8306, 0.0354, 0.3234], ["O", 0.0025, 0.3512, 0.6671], ["Ca", 0.2664, 0.8732, 0.3622], ["O", 0.9601, 0.7949, 0.4831], ["Ca", 0.4832, 0.6529, 0.6139], ["Ca", 0.4728, 0.4625, 0.4663], ["Al", 0.277, 0.2802, 0.6442], ["Ca", 0.8084, 0.0263, 0.5083], ["Ca", 0.3016, 0.4459, 0.3753], ["Ca", 0.6156, 0.9552, 0.6124], ["Ca", 0.4006, 0.214, 0.3702], ["O", 0.4347, 0.6643, 0.8075], ["O", 0.5339, 0.474, 0.2345], ["O", 0.6926, 0.2191, 0.4406], ["O", 0.217, 0.9938, 0.3129], ["O", 0.5625, 0.5784, 0.757], ["O", 0.7987, 0.6253, 0.415], ["Al", 0.8562, 0.2774, 0.447], ["Al", 0.0191, 0.9539, 0.4975], ["O", 0.4402, 0.6916, 0.9005], ["Ca", 0.7224, 0.4153, 0.4087], ["Ca", 0.8907, 0.5116, 0.5296], ["O", 0.1188, 0.177, 0.7575], ["O", 0.7361, 0.568, 0.5146], ["Al", 0.7568, 0.9445, 0.7231], ["O", 0.8584, 0.6384, 0.3181], ["Ca", 0.4634, 0.0892, 0.2778], ["Ca", 0.0951, 0.7366, 0.8462], ["Ca", 0.5, 0.0201, 0.4432], ["Al", 0.1568, 0.8859, 0.2654], ["O", 0.4582, 0.2614, 0.2931], ["O", 0.9442, 0.9783, 0.5471], ["Ca", 0.2287, 0.6172, 0.2923], ["Ca", 0.6429, 0.4419, 0.2995], ["O", 0.1584, 0.3759, 0.5309], ["Al", 0.9269, 0.7122, 0.3751], ["O", 0.7277, 0.7851, 0.4587], ["Ca", 0.08, 0.4587, 0.8077], ["Al", 0.0984, 0.6988, 0.5919], ["Al", 0.052, 0.1002, 0.7003], ["O", 0.2242, 0.4947, 0.7526], ["O", 0.3538, 0.3984, 0.797], ["Al", 0.7914, 0.0913, 0.2693], ["Al", 0.0437, 0.526, 0.3972], ["Ca", 0.9769, 0.2657, 0.5871], ["Al", 0.8787, 0.6059, 0.7791], ["O", 0.3536, 0.7924, 0.4584], ["Ca", 0.6923, 0.1484, 0.3572], ["Ca", 0.1267, 0.9796, 0.7881], ["O", 0.4422, 0.0404, 0.9032], ["O", 0.9378, 0.635, 0.6042], ["Al", 0.6447, 0.9379, 0.8308], ["O", 0.1106, 0.1841, 0.645], ["Al", 0.8328, 0.9259, 0.5954], ["O", 0.5948, 0.3781, 0.7897], ["O", 0.8325, 0.0008, 0.2301], ["Ca", 0.3315, 0.3808, 0.876], ["Al", 0.4289, 0.7556, 0.409], ["O", 0.7507, 0.3492, 0.332], ["Ca", 0.4663, 0.8287, 0.7398], ["Al", 0.6101, 0.6962, 0.7072], ["Al", 0.464, 0.2308, 0.8068], ["O", 0.4108, 0.5784, 0.5319], ["O", 0.1118, 0.315, 0.8635], ["Al", 0.2826, 0.2747, 0.7557], ["O", 0.1554, 0.4858, 0.4207], ["Ca", 0.4943, 0.6243, 0.2526], ["O", 0.4789, 0.0637, 0.361], ["O", 0.7566, 0.2441, 0.6932], ["O", 0.9144, 0.2735, 0.772], ["O", 0.4752, 0.8846, 0.834], ["O", 0.6345, 0.8535, 0.6824], ["Ca", 0.594, 0.4458, 0.7002], ["O", 0.2577, 0.9254, 0.8286], ["O", 0.0045, 0.7626, 0.7767], ["O", 0.8843, 0.2566, 0.2749], ["O", 0.5263, 0.1302, 0.8074], ["O", 0.108, 0.6551, 0.531], ["Al", 0.385, 0.5407, 0.761], ["O", 0.1006, 0.9851, 0.7009], ["O", 0.5533, 0.435, 0.3847], ["H", 0.4213, 0.8072, 0.2203], ["H", 0.2971, 0.9036, 0.2004], ["H", 0.8312, 0.0037, 0.1948], ["H", 0.5454, 0.4307, 0.2073], ["H", 0.076, 0.3136, 0.8954], ["H", 0.4044, 0.18, 0.8887], ["H", 0.7567, 0.0677, 0.8986], ["H", 0.5305, 0.0815, 0.9107]]}, "structure_after_r2scan": {"lattice_angstrom": [[12.271, 0.0, 0.0], [-6.135, 10.627, 0.0], [0.0, 0.0, 27.068]], "sites_fractional": [["Mo", 0.2299, 0.7011, 0.0599], ["Te", 0.8986, 0.3714, 0.9943], ["Te", 0.8987, 0.3717, 0.1286], ["Mo", 0.397, 0.0386, 0.0606], ["Te", 0.0637, 0.7038, 0.994], ["Te", 0.0655, 0.7045, 0.127], ["Mo", 0.2288, 0.2019, 0.0599], ["Te", 0.8968, 0.8691, 0.9949], ["Te", 0.9008, 0.8713, 0.1277], ["Mo", 0.397, 0.5395, 0.0613], ["Te", 0.0622, 0.2031, 0.9946], ["Te", 0.0638, 0.2034, 0.1272], ["Mo", 0.564, 0.8686, 0.0601], ["Te", 0.231, 0.5357, 0.9935], ["Te", 0.2298, 0.5377, 0.128], ["Mo", 0.5676, 0.3749, 0.0626], ["Te", 0.2319, 0.0372, 0.9931], ["Te", 0.2307, 0.0395, 0.127], ["Mo", 0.7334, 0.7022, 0.0627], ["Te", 0.3992, 0.3727, 0.9961], ["Te", 0.3937, 0.3693, 0.1267], ["Mo", 0.8965, 0.0364, 0.0609], ["Te", 0.5686, 0.7029, 0.9952], ["Te", 0.5656, 0.7046, 0.1278], ["Mo", 0.7326, 0.207, 0.0614], ["Te", 0.397, 0.8697, 0.9939], ["Te", 0.3973, 0.8695, 0.1249], ["Mo", 0.8977, 0.5368, 0.0611], ["Te", 0.5665, 0.2093, 0.9965], ["Te", 0.564, 0.2045, 0.1283], ["Mo", 0.0664, 0.8725, 0.0606], ["Te", 0.732, 0.5381, 0.9948], ["Te", 0.7355, 0.5379, 0.1298], ["Mo", 0.0646, 0.3713, 0.0612], ["Te", 0.7302, 0.0382, 0.9951], ["Te", 0.7279, 0.0375, 0.1259], ["O", 0.1973, 0.6369, 0.852], ["O", 0.4605, 0.1225, 0.5107], ["Al", 0.8883, 0.2311, 0.7087], ["O", 0.5613, 0.1063, 0.6068], ["Ca", 0.5475, 0.8599, 0.3154], ["O", 0.7495, 0.0683, 0.862], ["O", 0.4294, 0.6347, 0.705], ["O", 0.537, 0.5285, 0.864], ["Ca", 0.8117, 0.9545, 0.3991], ["Al", 0.7971, 0.7979, 0.8068], ["Al", 0.284, 0.7849, 0.6444], ["Ca", 0.2786, 0.2852, 0.2731], ["Ca", 0.3136, 0.042, 0.6918], ["O", 0.1277, 0.7377, 0.289], ["Ca", 0.1432, 0.8082, 0.4703], ["O", 0.7605, 0.8017, 0.7417], ["O", 0.1544, 0.9782, 0.523], ["O", 0.765, 0.6373, 0.8128], ["O", 0.9252, 0.8559, 0.3655], ["O", 0.874, 0.2284, 0.5057], ["O", 0.3082, 0.4781, 0.2918], ["Ca", 0.6669, 0.1751, 0.5301], ["O", 0.6322, 0.7281, 0.3087], ["Ca", 0.9956, 0.2477, 0.3353], ["Ca", 0.2254, 0.5752, 0.4952], ["O", 0.8048, 0.3302, 0.5908], ["O", 0.9096, 0.5079, 0.2487], ["O", 0.5914, 0.9681, 0.5198], ["Al", 0.6029, 0.5146, 0.8087], ["O", 0.893, 0.1936, 0.4065], ["O", 0.9975, 0.0433, 0.4519], ["O", 0.5752, 0.887, 0.4027], ["O", 0.6709, 0.804, 0.843], ["O", 0.3405, 0.8734, 0.6975], ["O", 0.4407, 0.6194, 0.4233], ["Al", 0.3009, 0.4112, 0.5513], ["O", 0.8111, 0.0563, 0.5969], ["O", 0.3771, 0.3282, 0.5337], ["Al", 0.9629, 0.6591, 0.2708], ["Ca", 0.1984, 0.4828, 0.675], ["Ca", 0.11, 0.0361, 0.3773], ["O", 0.6225, 0.6114, 0.6571], ["O", 0.4072, 0.744, 0.248], ["Ca", 0.4731, 0.2471, 0.5796], ["O", 0.3415, 0.3389, 0.6997], ["Al", 0.878, 0.3939, 0.2939], ["O", 0.206, 0.8509, 0.6071], ["O", 0.9087, 0.499, 0.8113], ["O", 0.6716, 0.7994, 0.5742], ["O", 0.1631, 0.2258, 0.3399], ["O", 0.3456, 0.7402, 0.3528], ["O", 0.2881, 0.9432, 0.2266], ["Al", 0.3557, 0.71, 0.8546], ["O", 0.0458, 0.679, 0.3956], ["Ca", 0.9537, 0.1347, 0.8146], ["Al", 0.4098, 0.9879, 0.8426], ["Ca", 0.1043, 0.9869, 0.6037], ["O", 0.816, 0.5481, 0.7186], ["O", 0.6203, 0.0463, 0.2726], ["Ca", 0.7541, 0.655, 0.5933], ["Ca", 0.0879, 0.2614, 0.4575], ["Ca", 0.2972, 0.1439, 0.4836], ["O", 0.3318, 0.1589, 0.7636], ["Ca", 0.6237, 0.6501, 0.3837], ["Ca", 0.8405, 0.8423, 0.287], ["O", 0.6675, 0.9651, 0.7701], ["Ca", 0.5499, 0.7653, 0.5007], ["O", 0.1458, 0.63, 0.6411], ["O", 0.3007, 0.4174, 0.616], ["O", 0.9315, 0.9392, 0.818], ["O", 0.8873, 0.0759, 0.7087], ["Ca", 0.9041, 0.4755, 0.6602], ["Al", 0.5312, 0.6649, 0.8602], ["O", 0.4011, 0.7892, 0.6057], ["O", 0.2479, 0.9949, 0.4212], ["O", 0.3057, 0.1566, 0.627], ["O", 0.9056, 0.4371, 0.4405], ["Ca", 0.9249, 0.7691, 0.6975], ["O", 0.6152, 0.3413, 0.6407], ["O", 0.8872, 0.8542, 0.6342], ["Ca", 0.3945, 0.9406, 0.5524], ["Al", 0.7922, 0.6899, 0.4714], ["O", 0.289, 0.2945, 0.4331], ["O", 0.3883, 0.229, 0.8644], ["Al", 0.6803, 0.2442, 0.6359], ["Ca", 0.7383, 0.2902, 0.7838], ["O", 0.9919, 0.8075, 0.2434], ["O", 0.0115, 0.4577, 0.3356], ["O", 0.8037, 0.029, 0.325], ["O", 0.9932, 0.3437, 0.6675], ["Ca", 0.2609, 0.8735, 0.3602], ["O", 0.9517, 0.7885, 0.4819], ["Ca", 0.474, 0.6441, 0.6141], ["Ca", 0.4644, 0.4561, 0.467], ["Al", 0.2665, 0.272, 0.6439], ["Ca", 0.8007, 0.0204, 0.5088], ["Ca", 0.2924, 0.4401, 0.3757], ["Ca", 0.606, 0.9466, 0.6129], ["Ca", 0.3947, 0.2125, 0.3693], ["O", 0.4272, 0.6568, 0.8091], ["O", 0.5734, 0.5003, 0.2295], ["O", 0.6831, 0.2135, 0.4399], ["O", 0.2095, 0.9971, 0.3106], ["O", 0.5542, 0.571, 0.7576], ["O", 0.7885, 0.6199, 0.4139], ["Al", 0.8464, 0.2715, 0.4474], ["Al", 0.0095, 0.9466, 0.4975], ["O", 0.4332, 0.6801, 0.9026], ["Ca", 0.7141, 0.4102, 0.4086], ["Ca", 0.881, 0.5054, 0.5294], ["O", 0.1113, 0.1679, 0.7571], ["O", 0.7271, 0.5634, 0.514], ["Al", 0.7475, 0.9359, 0.7235], ["O", 0.8519, 0.6365, 0.317], ["Ca", 0.4573, 0.0928, 0.2758], ["Ca", 0.0884, 0.7263, 0.8451], ["Ca", 0.492, 0.0165, 0.442], ["Al", 0.1502, 0.8838, 0.2646], ["O", 0.4452, 0.266, 0.2901], ["O", 0.9337, 0.9685, 0.5473], ["Ca", 0.2206, 0.6123, 0.2928], ["Ca", 0.6367, 0.445, 0.3005], ["O", 0.1499, 0.3671, 0.53], ["Al", 0.918, 0.7077, 0.3747], ["O", 0.7183, 0.7795, 0.4584], ["Ca", 0.0722, 0.4501, 0.8088], ["Al", 0.0895, 0.6911, 0.5916], ["Al", 0.0428, 0.0904, 0.7002], ["O", 0.2166, 0.4884, 0.7538], ["O", 0.3465, 0.3901, 0.7965], ["Al", 0.7782, 0.0858, 0.2683], ["Al", 0.0339, 0.5209, 0.3971], ["Ca", 0.9682, 0.2602, 0.5871], ["Al", 0.8717, 0.5978, 0.7789], ["O", 0.3452, 0.7875, 0.4596], ["Ca", 0.6837, 0.144, 0.3557], ["Ca", 0.1199, 0.9703, 0.7878], ["O", 0.436, 0.046, 0.9039], ["O", 0.9291, 0.6286, 0.604], ["Al", 0.6373, 0.9308, 0.8318], ["O", 0.1001, 0.1756, 0.6452], ["Al", 0.8233, 0.9192, 0.5959], ["O", 0.5881, 0.3703, 0.7897], ["O", 0.8349, 0.0006, 0.2332], ["Ca", 0.3244, 0.3738, 0.8752], ["Al", 0.419, 0.7504, 0.4093], ["O", 0.7409, 0.346, 0.3308], ["Ca", 0.4565, 0.8201, 0.7404], ["Al", 0.6014, 0.6882, 0.7075], ["Al", 0.4565, 0.223, 0.8064], ["O", 0.4022, 0.5695, 0.5316], ["O", 0.1053, 0.3063, 0.8627], ["Al", 0.275, 0.2663, 0.7552], ["O", 0.1462, 0.4808, 0.4199], ["Ca", 0.4855, 0.6113, 0.2531], ["O", 0.4714, 0.0647, 0.3588], ["O", 0.7463, 0.2326, 0.6934], ["O", 0.9066, 0.266, 0.772], ["O", 0.4685, 0.8777, 0.838], ["O", 0.6252, 0.8454, 0.6828], ["Ca", 0.5855, 0.4379, 0.7005], ["O", 0.2509, 0.9163, 0.8301], ["O", 0.999, 0.7538, 0.7758], ["O", 0.8713, 0.2514, 0.2739], ["O", 0.5191, 0.1225, 0.8085], ["O", 0.0986, 0.6467, 0.5307], ["Al", 0.3771, 0.5335, 0.7618], ["O", 0.093, 0.9763, 0.7007], ["O", 0.5439, 0.4291, 0.385], ["H", 0.4245, 0.8048, 0.2223], ["H", 0.2952, 0.8809, 0.2075], ["H", 0.8469, 0.0067, 0.1981], ["H", 0.5355, 0.4182, 0.2146], ["H", 0.0693, 0.3016, 0.8949], ["H", 0.3926, 0.1699, 0.8875], ["H", 0.7535, 0.0688, 0.8976], ["H", 0.5246, 0.1025, 0.9087]]}, "definitions": "The barrier for holes is the channel's valence edge less the insulator's, and that for electrons is the insulator's conduction edge less the channel's. By our own rule, the glass's valence edge passes over one filled level for every 20 anions, which in oxides usually puts it 0.2 to 0.7 eV under the highest, and with nitrogen can put it further. Its conduction edge passes over up to as many empty levels that are spread over fewer than ten atoms.", "run_times": ["r²SCAN and HSE06 on the channel in our DFT code, 2 runs (3 to 12 atoms): 17 to 235 s each on 16 vCPUs (AMD EPYC, Intel Xeon).", "melt, quench and vibrations of the glass with PET-MAD, 6 runs (121 atoms): 2,445 to 3,901 s each on 4 vCPUs (AMD EPYC).", "r²SCAN relaxation of the glass in our DFT code, 6 runs (121 atoms): 90 to 848 s each on 16 vCPUs (AMD EPYC).", "levels of the glass in our DFT code, once with HSE06 and twice with dielectric-dependent PBE0, 6 runs (121 atoms): 281 to 535 s each on 16 vCPUs (AMD EPYC, Intel Xeon).", "melt and quench of the film with PET-MAD, 16 runs (177 atoms): 2,945 to 3,987 s each on 4 vCPUs (AMD EPYC).", "relaxation of the sheet on the film with PET-MAD and D3, 16 runs (213 atoms): 524 to 851 s each on 4 vCPUs (AMD EPYC, Intel Xeon).", "r²SCAN+rVV10 relaxation of the stack in our DFT code, 15 runs (213 atoms): 108 to 261 s each on 16 vCPUs (AMD EPYC, Intel Xeon).", "r²SCAN+rVV10 relaxation of the stack in our DFT code, with no result as it stopped with an error, 2 runs: 230 to 314 s each on 16 vCPUs (AMD EPYC)."]}